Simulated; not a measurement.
{"formula": "La2CuSbS5", "space_group": "Ima2", "property": "surface energy and band edges", "of": {"face": "(2 1 1)", "terminations": ["2 S, with SbS at 0.97 Å beneath it as cut", "SbS, with S at 0.42 Å beneath it as cut"]}, "method": {"name": "r²SCAN on a slab", "program": "dft"}, "notes": ["The cut breaks 11.8 La–S (2.90 to 3.33 Å), 3.2 Cu–S (2.22 to 2.39 Å), 1.1 La–Sb (3.51 Å) and 1.1 Sb–S (2.48 Å) bonds per nm², for the two new faces together.", "The slab's two sides differ, so its energy and stress are their means, and any pair of numbers is in the order of the terminations.", "The slab is bare and stoichiometric. A learned potential (PET-OMat) chose its cut.", "The values leave out spin–orbit coupling.", "The remaining notes are on the crystal's structure and ground state.", "r²SCAN puts Cu's and Ag's filled d levels too high, so such a compound's gap is typically 0.6 to 1.1 eV too narrow, and can close."], "caution": "Some of these results are doubtful; see the notes after them.", "structure": {"cell": {"a": 13.302, "b": 7.603, "c": 7.71}, "sites": [["La", "4a", 0, 0, 0], ["La", "4b", 0.25, 0.1372, 0.387], ["Cu", "4a", 0, 0, 0.5357], ["Sb", "4b", 0.25, 0.6766, 0.2217], ["S", "4b", 0.25, 0.5111, 0.4994], ["S", "8c", 0.1019, 0.6574, 0.8327], ["S", "8c", 0.1044, 0.1815, 0.6717]], "relaxed_in": "r²SCAN", "starting_structure": "a calculated one from the Materials Project", "slab": {"atoms": 90, "thickness_A": 21.0, "surface_cell": {"a": 8.58, "b": 10.83, "gamma": 89.5}}}, "values": {"mean_surface_energy_J_per_m2": null, "ionisation_energy_eV": null, "electron_affinity_eV": null}, "ground_state": {"method": "r²SCAN", "program": "dft", "energy_above_hull_meV_per_atom": 2, "magnetic_order": "none"}, "notes_on_the_results": {"notes": ["As cut, the slab has an electric field inside, from a polar cut or from charge that passes between its sides, and it wasn't relaxed. Another termination of this face needn't have one. Such a field tilts a slab's levels, and makes its energy depend on its thickness. So its figures are unreliable, and none is given as a value."], "on_the_method": {"known_error": "None applies, since it gives no value."}}, "run_times": {"this_property": ["The learned potential PET-OMat, first guess at the structure, which DFT may not use (18 atoms): 8 s on 4 vCPUs (AMD EPYC).", "The learned potential PET-OMat, screening and relaxations of candidate slabs, 5 runs (at most 128 atoms): from 77 s (1 face) to 10 min (12 faces) on 16 vCPUs (AMD EPYC), summing to 20 min.", "r²SCAN single point, 24 runs: from 11 s (36 atoms, 9 k-points, cell with vacuum) to 11 min (108 atoms, 28 k-points, cell with vacuum) on 16 vCPUs (AMD EPYC), summing to 68 min.", "r²SCAN single point, 7 runs: from 22 s (18 atoms, 36 k-points) to 44 s (18 atoms, 42 k-points) on 4 vCPUs (AMD EPYC), summing to 3.6 min.", "r²SCAN relaxation in a fixed cell, 7 runs (cell with vacuum): from 45 s (36 atoms, 9 k-points, 6 steps) to 5.4 min (90 atoms, 6 k-points, 9 steps) on 16 vCPUs (AMD EPYC), summing to 14 min.", "r²SCAN single point with band energies, 3 runs (cell with vacuum): from 77 s (54 atoms, 9 k-points, bands at 16 k-points) to 4.2 min (90 atoms, 6 k-points, bands at 14 k-points) on 16 vCPUs (AMD EPYC), summing to 6.8 min.", "r²SCAN single point with band energies, 2 runs (18 atoms, bands at 1 k-point): 11 s (16 k-points) and 17 s (3×3×3 k-mesh) on 4 vCPUs (AMD EPYC).", "HSE06 single point with band energies (18 atoms, 3×3×3 k-mesh, bands at 4 k-points): 48 s on 16 vCPUs (AMD EPYC).", "HSE06 single point, 2 runs (36 atoms, 4 k-points, cell with vacuum): 16 to 20 min each on 16 vCPUs (AMD EPYC).", "Together these used 39 vCPU-hours.", "These runs were for 9 cuts of its faces together."]}}